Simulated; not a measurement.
{"formula": "ScCu3", "space_group": "Pmmn", "property": "optical response and colour of a metal", "method": {"name": "r²SCAN", "program": "dft", "known_error": "In our tests on 21 metals, its reflectance near 633 nm missed the measured one by 4 percentage points in the median, but by 19 to 28 in copper, TiN and AuAl₂, and in an earlier test by 38 in VN."}, "notes": ["The spectrum is that of independent particles, without local fields or spin–orbit coupling. The free electrons' damping isn't calculated, but taken as 0.1 eV. The transitions between bands are smeared by 0.1 eV, and their lifetimes, which would smooth peaks and dips, are left out.", "A reflectance is a flat surface's at normal incidence, and the colour is that of its mirror reflection in daylight. They and ε are means over polarisations. The film is free-standing and has that mean ε, and the sunlight is AM1.5G. The sphere is far smaller than the wavelength, and a value for a range is a mean over photon energy. The dip is the lowest clear local minimum from 390 to 750 nm, and its place is only rough.", "r²SCAN puts the filled d bands of Cu too high, so any transitions from them begin too low, in a true metal by some tenths of an eV.", "The lowest plasmon is taken as the first energy at which ε₁ rises through zero with an ε₂ under 2, or under 5 if that zero is sharp. The strongest peak of energy loss can lie far higher. Over 8 eV ε₁ often grazes zero, so the plasmon can be many eV wide, and another zero could have counted. Its energy hasn't been tested against measurement."], "caution": "The crystal's structure or ground state is in some doubt; see the notes after the results.", "values": {"unscreened_plasma_energy_of_free_electrons_eV": 4.95, "least_unscreened_plasma_energy_over_polarisations_eV": 3.88, "polarisation_of_plasmon_and_onset": "along b", "lowest_plasmon_eV": 13.19, "interband_onset_eV": null, "reflectance_percent": {"450 nm": 48, "550 nm": 49, "633 nm": 54, "650 nm": 55}, "permittivity_at_633_nm": {"ε1": -1.6, "ε2": 13}, "dip_in_reflectance": {"wavelength_nm": 510, "reflectance_percent": 45}, "interband_ε2": {"0.5 eV": 76, "0.75 eV": 37, "1 eV": 26, "1.25 eV": 19, "1.5 eV": 15, "2 eV": 13, "3 eV": 12, "5 eV": 9.6}, "plasmonic_quality_−ε1/ε2_at_633_nm": 0.12, "colour_CIELAB": {"L*": 76, "a*": 5, "b*": 2, "C*": 5}, "sunlight_absorbed_by_an_opaque_piece_percent": 39, "daylight_through_a_10_nm_film_percent": 33, "width_of_hyperbolic_range_eV": 0.0, "absorption_of_a_small_sphere_in_water_um2_per_um3": {"400 to 700 nm": 20, "700 to 1350 nm": 5.8}, "mean_interband_ε2_from_800_to_2500_nm": 31}, "structure": {"origin_choice": 2, "cell": {"a": 4.403, "b": 5.405, "c": 4.661}, "sites": [["Sc", "2a", 0.25, 0.25, 0.1484], ["Cu", "2b", 0.25, 0.75, 0.1954], ["Cu", "4e", 0.25, 0.5032, 0.6541]], "relaxed_in": "r²SCAN", "starting_structure": "a calculated one from the Open Quantum Materials Database"}, "ground_state": {"method": "r²SCAN", "program": "dft", "energy_above_hull_meV_per_atom": 35, "magnetic_order": "none"}, "notes_on_the_results": {"notes": ["The free electrons' plasma energy is 4.95 eV (5.1 along a, 5.7 along b and 3.9 along c). The plasmon is given for light polarised along b, where the crystal conducts best. That polarisation's ε₁ first rises through zero at 3.57 eV, but with an ε₂ of 8.2 that is too damped to count as a plasmon. The lowest zero that is sharp, or has little loss, is the plasmon at 13.19 eV.", "Up to 8 eV, the mean ε₂ of the transitions between bands has a local peak of 12 at 4.6 eV. For light polarised along b, the ε₂ of the transitions between bands is already over 1 at 0.3 eV, the lowest energy that is looked at, so no onset is given. A clear window, in which it stays under 1 just above the plasmon, is looked for only where the plasmon lies under 5 eV.", "At 633 nm, by axis, ε is −0.55 + 9.1i along a, −9.8 + 8.3i along b and 5.7 + 22i along c. Depending on the polarisation, it reflects 42% along a, 70% along b and 52% along c, a contrast of 28 points.", "Between 0.5 and 5 eV, a small sphere of it in water absorbs with its most prominent peak at 2.33 eV, where its cross-section for each volume is 22 μm² per μm³ and ε is −3.3 + 6.9i for the polarisation that absorbs most. By 5 eV that cross-section has risen further, to 55. The sphere's plasmon needs ε₁ near −3.5 and a small ε₂.", "From 1.26 eV to 4.61 eV, ε₁ is negative for one polarisation and positive for another. But to count as hyperbolic it has to be larger in size than ε₂ in both, and no such range is 0.05 eV wide. Within that stretch it comes nearest at 1.40 eV, where ε is −13 + 16i along a, −27 + 15i along b and 5.8 + 20i along c.", "The remaining notes are on the crystal's structure and ground state.", "Learned potentials relaxed some other structures of this formula and put them higher, and DFT didn't calculate them, so one may still be lower."]}, "run_times": {"this_property": ["r²SCAN single point with independent-particle optics (8 atoms, 560 k-points, 280-point k-mesh for the optics, 115 bands, k·p interpolation between the k-points): 96 s on 4 vCPUs (AMD EPYC)."]}}